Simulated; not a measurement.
{"formula": "Ca(O2)2", "space_group": "P2/m", "property": "magnetic ordering temperature, exchange couplings and magnons", "method": {"name": "r²SCAN linear response, with a classical Monte Carlo", "program": "The DFT code and UppASD 6.0.2", "known_error": "Our tests had too few crystals with such spins to give its error."}, "notes": ["The spins are turned slightly, with all the electrons free to relax, and the energy is mapped on E = −Σ J e·e over pairs of unit vectors, so a positive J favours parallel spins.", "The response is on a k-mesh of 243 points, with 112 empty bands and a smearing of 0.05 eV.", "The Curie–Weiss temperature is much rougher than an ordering temperature, and can have the wrong sign where couplings compete.", "With the same couplings, quantum spins S would have mean-field and Curie–Weiss temperatures (S + 1)/S times as large as these classical ones.", "An element's sites are numbered as they come in the structure.", "The remaining notes are on the crystal's structure and ground state.", "Where the moments lie on non-metals, the gap in r²SCAN+rVV10 can be far narrower than a hybrid functional's.", "r²SCAN+rVV10 can choose the wrong magnetic order, or give one to a crystal that really has none."], "caution": "Some of these results are doubtful; see the notes after them.", "values": {"neel_temperature_K": null}, "structure": {"cell": {"a": 3.239, "b": 3.191, "c": 6.484, "beta": 97.14}, "sites": [["Ca", "1a", 0, 0, 0], ["O", "2m", 0.1049, 0, 0.4293], ["O", "2n", 0.4713, 0.5, 0.8828]], "relaxed_in": "r²SCAN+rVV10", "starting_structure": "a calculated one from the Alexandria database"}, "ground_state": {"method": "r²SCAN+rVV10", "program": "dft", "energy_above_hull_meV_per_atom": 87, "magnetic_order": "antiferromagnetic"}, "notes_on_the_results": {"notes": ["None of the figures below is given as a value, since its spins lie on molecules or small clusters, whose atoms turn together, and the model takes each atom for a spin of its own.", "In this calculation it is an insulator. Its spins are O1 0.97 μB, with what they induce around them.", "The chief couplings in meV, each with the first atom's number of such neighbours and how their spins lie: O1–O1 +891.9 (1 at 1.21 Å, parallel), +3.4 (1 at 2.61 Å, opposed), +0.8 (2 at 3.19 Å, opposed), −7.4 (2 at 3.24 Å, opposed), −4.2 (2 at 3.41 Å, opposed), −4.1 (1 at 4.13 Å, opposed), 0.0 (2 at 4.13 Å, parallel), +0.15 (2 at 6.49 Å, parallel), −0.02 (2 at 6.49 Å, opposed), +0.02 (2 at 6.49 Å, parallel).", "All of one atom's couplings add up to: O1 +915 meV. In such a sum each counts as positive where it favours this order. The model fades them out between 7 and 14 Å, and each sum is of the faded ones, though the chief couplings are given whole. In the model, parallel spins lie 22 meV per spin above this order, with the structure held.", "In the model this order is stable against every small turn, so no spiral, canting or other order lies lower.", "In a classical Monte Carlo (UppASD) it is disordered even at a twenty-fifth of the 3540 K of mean field, so no ordering temperature or magnons are given. Its couplings of over a twentieth of the strongest join the spins only into small groups. The Curie–Weiss temperature is +3370 K.", "The remaining notes are on the crystal's structure and ground state.", "The crystal's strongest bonds, judged by their lengths, formed layers before its relaxation, and now form a three-dimensional network."]}, "run_times": {"this_property": ["r²SCAN single point (10 atoms, 147 k-points, spin-polarised, light settings): 7 s on 4 vCPUs (AMD EPYC).", "r²SCAN single point with exchange couplings (10 atoms, 243 k-points, spin-polarised): 3.3 min on 16 vCPUs (AMD EPYC).", "UppASD, classical Heisenberg Monte Carlo temperature scan with the model's ground state and spin waves (4 spins and 672 couplings per cell, supercells of some thousands of spins): 9 s on 16 vCPUs (AMD EPYC).", "Together these used 55 vCPU-minutes."]}}